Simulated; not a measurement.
{"formula": "Cu2MgRh4S8", "space_group": "R-3m", "property": "electric field gradients and quadrupole couplings", "method": {"name": "r²SCAN", "program": "dft", "known_error": "In our tests on 74 crystals, 83 quadrupole couplings of various elements lay typically 10% from the measured ones, and within 25% four times in five, though small ones can be far off."}, "notes": ["The gradients are for atoms at rest. Vzz is the tensor's principal value of largest size. A coupling is the size of eQVzz/h, for the isotope's tabulated quadrupole moment Q (Stone, IAEA, INDC(NDS)-0833, 2021). A site's number counts its element's sites in the structure's order.", "The remaining notes are on the crystal's structure and ground state.", "r²SCAN puts Cu's and Ag's filled d levels too high, so such a compound's gap is typically 0.6 to 1.1 eV too narrow, and can close."], "caution": "Some of these results are doubtful; see the notes after them.", "structure": {"cell": {"a": 6.958, "c": 17.733}, "sites": [["Cu", "6c", 0, 0, 0.1402], ["Mg", "3a", 0, 0, 0], ["Rh", "3b", 0, 0, 0.5], ["Rh", "9e", 0.5, 0, 0], ["S", "6c", 0, 0, 0.2643], ["S", "18h", 0.1533, 0.8467, 0.5861]], "relaxed_in": "r²SCAN", "starting_structure": "a calculated one from the Materials Project"}, "values": {"sites": {"Cu": {"Vzz_1e21_V_per_m2": -2.06, "asymmetry": 0.0, "Vzz_axis": "along c (towards a neighbouring S)", "isotope": "63Cu", "quadrupole_coupling_size_MHz": 10.9, "highest_NQR_line_MHz": 5.47}, "Mg": {"Vzz_1e21_V_per_m2": -1.82, "asymmetry": 0.0, "isotope": "25Mg", "quadrupole_coupling_size_MHz": 8.77, "highest_NQR_line_MHz": 2.63}, "Rh1": {"Vzz_1e21_V_per_m2": -5.02, "asymmetry": 0.0}, "Rh2": {"Vzz_1e21_V_per_m2": -7.48, "asymmetry": 0.29}, "S1": {"Vzz_1e21_V_per_m2": 0.175, "asymmetry": 0.0, "isotope": "33S", "quadrupole_coupling_size_MHz": 0.294, "highest_NQR_line_MHz": 0.147}, "S2": {"Vzz_1e21_V_per_m2": -1.33, "asymmetry": 0.97, "isotope": "33S", "quadrupole_coupling_size_MHz": 2.24, "highest_NQR_line_MHz": 1.28}}}, "ground_state": {"method": "r²SCAN", "program": "dft", "energy_above_hull_meV_per_atom": 59, "magnetic_order": "none"}, "notes_on_the_results": {"notes": ["By Löwdin's projections, Cu's d orbitals hold 9.76 electrons, and dxy + dx²−y² − (dxz + dyz)/2 − dz² is +0.07, with z along the axis of Vzz. These counts move charge from anions to cations, so they compare only between sites with like neighbours, and to about 0.03 electron. A positive imbalance makes Vzz more positive, but uneven p orbitals, which aren't counted, often outweigh it.", "Where the asymmetry is near 1, Vzz's sign and axis say little.", "The remaining notes are on the crystal's structure and ground state.", "Learned potentials relaxed some other structures of this formula and put them higher, and DFT didn't calculate them, so one may still be lower."]}, "run_times": {"this_property": ["r²SCAN single point with electric field gradients (15 atoms, 196 k-points): 21 s on 4 vCPUs (AMD EPYC).", "r²SCAN single point (15 atoms, 196 k-points): 22 s on 4 vCPUs (AMD EPYC).", "Together these used 2.9 vCPU-minutes."]}}